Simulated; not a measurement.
{"formula": "CaCoAs", "space_group": "P4/nmm", "property": "electric field gradients and quadrupole couplings", "method": {"name": "r²SCAN", "program": "dft", "known_error": "In our tests on 74 crystals, none a known magnet or with a U, 83 quadrupole couplings lay typically 10% from the measured ones, but small ones can be far off, and in four salts with nearly degenerate d orbitals Fe's Mössbauer splittings were mostly 1.6 to 3 times too large."}, "notes": ["The gradients are for atoms at rest. Vzz is the tensor's principal value of largest size. A coupling is the size of eQVzz/h, for the isotope's tabulated quadrupole moment Q (Stone, IAEA, INDC(NDS)-0833, 2021).", "The remaining notes are on the crystal's structure and ground state.", "r²SCAN puts the magnetic metals Cr, Fe and Co too low in energy beside many of their compounds, so one that has been made can seem unstable, most of all where that element is among its competing phases.", "r²SCAN's large moments can open a gap in a chalcogenide or pnictide of Fe, Co or Ni that is really a metal, as FeSe is, though a real gap may also be over twice as wide.", "r²SCAN can choose the wrong magnetic order, or give one to a crystal that really has none."], "caution": "The crystal's structure or ground state is in some doubt; see the notes after the results.", "values": {"sites": {"Ca": {"Vzz_1e21_V_per_m2": 0.85, "asymmetry": 0.71, "isotope": "43Ca", "quadrupole_coupling_size_MHz": 0.842, "highest_NQR_line_MHz": 0.171}, "Co": {"Vzz_1e21_V_per_m2": 5.88, "asymmetry": 0.5, "isotope": "59Co", "quadrupole_coupling_size_MHz": 59.8, "highest_NQR_line_MHz": 12.5}, "As": {"Vzz_1e21_V_per_m2": -3.39, "asymmetry": 0.31, "isotope": "75As", "quadrupole_coupling_size_MHz": 25.5, "highest_NQR_line_MHz": 13.0}}}, "structure": {"origin_choice": 2, "cell": {"a": 4.068, "c": 6.869}, "sites": [["Ca", "2c", 0.25, 0.25, 0.3206], ["Co", "2a", 0.75, 0.25, 0], ["As", "2c", 0.25, 0.25, 0.7935]], "relaxed_in": "r²SCAN", "starting_structure": "a calculated one from the Alexandria database"}, "ground_state": {"method": "r²SCAN", "program": "dft", "energy_above_hull_meV_per_atom": 163, "magnetic_order": "antiferromagnetic"}, "notes_on_the_results": {"notes": ["By Löwdin's projections, As's p orbital along the axis of Vzz holds 1.40 electrons, and the two across it 1.39 each on average. These counts move charge from anions to cations, so they compare only between sites with like neighbours, and to about 0.03 electron. In our tests an imbalance of under 0.2 electron followed the gradient poorly.", "The gradients are those of the magnetic state, whose order, uneven filling of the orbitals or slight distortion can give a site a gradient or an asymmetry that the structure's symmetry forbids. Where it makes a site's atoms differ, the largest is given. Vzz runs from −3.39 to +1.30 at As and from +0.38 to +0.85 at Ca. An NQR line leaves out the hyperfine field of that order, which would split it.", "The remaining notes are on the crystal's structure and ground state.", "In its magnetic order, a distortion strains the crystal by up to 1.1% and shifts atoms by up to 0.04 Å, which is averaged out in the structure that is given."]}, "run_times": {"this_property": ["r²SCAN single point with electric field gradients (24 atoms, 216 k-points, spin-polarised): 1.8 min on 16 vCPUs (Intel Xeon).", "r²SCAN single point (24 atoms, 216 k-points, spin-polarised): 2.1 min on 16 vCPUs (Intel Xeon).", "Together these used 63 vCPU-minutes."]}}